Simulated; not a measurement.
{"material": "amorphous SiO₂/largely crystalline HfO₂ with an oxide layer of Nb", "family": "dipole layers between amorphous silica and largely crystalline hafnia", "design": {"dopant": "Nb", "codopant": null, "share": 50}, "added_cations_1e14_per_cm2": {"Nb": 7.26}, "method": "Learned potentials made this structure. NEP89 quenched the two films, and PET-MAD relaxed them, and then, with every mass set to 25 u, melted the middle of the stack at 5000 K, held it at 3200 K for 4.5 ps, cooled it to 1400 K in 9 ps and then to 100 K, and relaxed it. r²SCAN at 500 eV (PAW, Γ point, dipole correction) then relaxed it for up to 12 steps, towards 0.12 eV/Å. Atoms tagged 0 stayed where the potentials put them, and those tagged 2 moved as one body. The undoped stacks' and crystalline oxides' values were calculated beforehand in the DFT code, with the same PAW files. A threshold shift is the vacuum step of a blank, which is the same stack with a layer of HfO₂, less this stack's.", "check_against_measurements": "This method missed its check: for six elements, differences between mean shifts were 0.32 V off, where 0.25 was allowed and predicting no change gives 0.44. That supports a large change's direction, and not its size. The other quantities are unchecked. No measured shift was compared for Nb.", "limits": "There is no silicon channel, gate metal or fixed charge, and the layer was put at the interface by hand. The potentials have no explicit long-range electrostatics. PET-MAD's energies favour large dipoles more than r²SCAN's do, so it probably exaggerates differences between layers. The slab's free faces can set its gap. The melt's height is fixed by an assumed volume for each oxide, which the added thickness mostly repeats.", "note": "This is one small glass. Its step scatters from glass to glass by 0.6 to 1.2 V, depending on the layer, so only the mean of many is a prediction. A state's shares are as the DFT code divides it among the atoms, and another division would give other shares.", "zero_of_the_shifts": "The blank only adds HfO₂ to HfO₂, which should shift nothing, yet its vacuum step lies 0.26 ± 0.05 V from that of the stack with no layer, for an unknown cause. So the zero of these shifts is unsure by about that much, and those from the blank were mostly more negative than the measured ones. This layer's mean shift is negative from the blank and positive from the stack with no layer, so the calculation doesn't show which way it moves a threshold.", "threshold_shift_of_all_cells_V": {"mean": -0.194, "standard_error": 0.054, "cells": 128, "mean_from_the_stack_with_no_layer": 0.071}, "r2SCAN": {"vacuum_step_hafnia_less_silica_eV": -0.999, "slab_gap_eV": 3.411, "highest_filled_state_shares": {"Si": 0.0, "O": 0.95, "Hf": 0.05, "Nb": 0.0}, "lowest_empty_state_shares": {"Si": 0.01, "O": 0.31, "Hf": 0.01, "Nb": 0.67}, "threshold_shift_V": -0.601, "largest_force_left_eV_per_angstrom": 0.416, "dopants": {"Nb": {"effective_coordination_number": 4.45, "oxygen_bond_angstrom": 1.912, "share_of_its_oxygens_on_Si": 0.29, "share_of_its_oxygens_on_Hf": 0.36}}, "Si_O_Si_bridges": 44, "oxygens_on_one_Si": 8, "O_O_bonds": 0}, "structure_from_the_learned_potentials": {"cell_angstrom": [10.5, 10.5, 30.0], "elements": "Si Si Si Si O Si O O O O O O O O Si O Si O O O O Si Si O Si O Si Si O Si O Si O O Si O O Si Si O Si O O O Si O Si O O O O O O O O Si O O O Si O O O O O O Si O O O Si O O O O Hf Hf Hf O O Hf O Hf O Hf O O Hf O O Hf Hf O O Hf Hf O O Hf Hf O O O O Hf O O Hf O Hf O O Hf O O O O O O O Hf O O O O Hf Hf O O O O O Hf Hf O O O O O O O O Hf Hf Nb O O O O O O Nb O O Nb O Nb O O O Nb O O O O O O O Nb Nb O Nb", "tags": "1011010101001010100110011001000000101001000111001101111100101101010111101222222221111221111221211111112211122121212122121112112122111222121222221111111111111111111111111111", "positions_angstrom": [[4.854, 9.13, 12.094], [0.029, 0.477, 6.367], [3.092, 0.872, 12.767], [1.517, 0.974, 10.095], [0.359, 4.674, 5.728], [7.11, 2.69, 11.059], [9.82, 3.483, 7.75], [3.97, 9.121, 10.714], [0.684, 6.24, 7.937], [6.443, 9.199, 11.653], [0.181, 1.954, 5.715], [3.672, 9.9, 8.019], [0.325, 6.745, 10.593], [10.15, 7.222, 5.739], [4.579, 3.87, 9.679], [7.643, 7.976, 5.816], [10.426, 5.858, 9.283], [6.54, 6.491, 7.615], [8.519, 3.264, 5.447], [4.579, 7.808, 12.991], [2.173, 7.05, 12.608], [5.299, 6.483, 8.626], [2.772, 0.63, 7.418], [1.254, 4.628, 12.143], [7.056, 10.222, 10.532], [7.267, 3.893, 7.669], [9.726, 9.904, 8.888], [1.532, 3.746, 10.736], [4.418, 3.445, 8.118], [9.18, 8.419, 6.243], [9.658, 9.838, 5.567], [4.358, 3.107, 6.548], [4.987, 6.878, 5.536], [2.139, 1.494, 8.646], [7.311, 2.705, 14.101], [1.559, 10.446, 6.575], [1.134, 2.462, 14.917], [0.732, 6.16, 6.307], [6.57, 6.749, 6.026], [5.342, 8.01, 9.042], [3.713, 6.039, 6.199], [9.44, 8.628, 7.862], [3.912, 6.239, 7.803], [5.603, 2.928, 10.5], [4.634, 9.421, 9.259], [7.054, 1.116, 14.346], [8.556, 4.02, 8.624], [9.779, 0.637, 7.811], [4.495, 0.038, 12.838], [10.12, 6.68, 13.052], [2.232, 6.563, 5.806], [0.841, 2.284, 10.79], [5.268, 5.359, 9.78], [7.817, 4.185, 17.245], [8.217, 3.273, 10.017], [0.849, 6.306, 12.086], [7.074, 5.351, 5.376], [8.817, 5.601, 8.947], [7.322, 3.239, 12.565], [9.993, 3.36, 6.138], [0.626, 4.461, 9.655], [2.596, 0.634, 11.23], [3.708, 4.437, 5.851], [0.552, 10.178, 9.808], [3.584, 1.677, 6.459], [6.043, 3.431, 14.818], [7.146, 3.866, 6.044], [3.106, 3.81, 10.375], [5.882, 10.463, 9.412], [8.463, 9.767, 9.887], [3.468, 6.772, 13.605], [5.812, 2.971, 5.814], [4.437, 2.911, 20.299], [0.675, 6.74, 24.571], [7.679, 6.74, 24.564], [4.178, 0.121, 23.094], [5.928, 2.786, 24.194], [7.678, 0.123, 23.095], [5.928, 4.256, 22.801], [9.43, 6.784, 22.608], [9.427, 2.785, 24.201], [6.054, 8.013, 18.287], [3.993, 9.687, 19.087], [2.378, 3.333, 19.0], [0.655, 9.742, 19.144], [5.929, 6.784, 22.608], [9.428, 4.256, 22.81], [4.024, 4.565, 19.063], [0.626, 8.237, 20.768], [4.013, 5.658, 20.85], [7.797, 9.719, 19.095], [7.678, 5.371, 23.091], [7.674, 3.933, 24.621], [0.717, 5.68, 20.959], [0.678, 5.373, 23.097], [7.823, 4.477, 19.292], [9.496, 3.202, 19.006], [7.55, 8.182, 20.494], [0.628, 4.373, 19.347], [2.485, 1.872, 20.48], [2.481, 0.532, 19.019], [2.282, 8.501, 18.97], [2.424, 1.536, 22.611], [2.427, 9.509, 22.81], [9.447, 1.796, 20.5], [0.678, 0.415, 20.887], [7.468, 2.856, 20.427], [0.676, 0.123, 23.097], [5.93, 1.533, 22.611], [5.927, 6.959, 20.458], [2.424, 6.787, 22.613], [3.982, 6.049, 17.333], [4.178, 5.372, 23.092], [5.984, 5.402, 19.185], [4.18, 6.738, 24.567], [0.55, 4.521, 17.139], [9.427, 9.508, 22.805], [4.179, 3.931, 24.619], [4.134, 0.411, 20.991], [5.929, 9.505, 22.804], [5.897, 1.543, 20.548], [7.715, 0.356, 20.938], [7.732, 5.682, 21.002], [0.677, 1.49, 24.572], [5.113, 3.647, 17.526], [9.415, 7.156, 20.477], [2.428, 2.785, 24.197], [9.431, 5.736, 19.061], [7.676, 9.182, 24.622], [0.675, 9.183, 24.622], [9.475, 8.511, 18.878], [0.7, 2.921, 20.825], [2.329, 7.12, 20.463], [2.426, 8.035, 24.198], [4.178, 9.18, 24.621], [0.678, 3.933, 24.624], [3.09, 4.123, 15.853], [7.678, 1.49, 24.57], [4.276, 8.168, 20.455], [4.177, 1.489, 24.566], [2.428, 4.258, 22.808], [9.427, 1.536, 22.614], [5.928, 8.034, 24.194], [9.427, 8.034, 24.194], [0.764, 0.349, 15.275], [9.401, 0.5, 19.009], [1.15, 5.39, 14.795], [6.076, 8.907, 15.395], [9.477, 0.436, 14.922], [9.036, 6.008, 15.69], [0.795, 7.241, 16.562], [10.195, 7.422, 14.808], [5.874, 0.194, 19.04], [7.367, 1.121, 11.236], [7.657, 10.033, 15.284], [5.986, 6.142, 15.802], [2.05, 5.944, 16.603], [3.975, 9.169, 17.114], [3.13, 2.492, 13.068], [0.869, 10.417, 17.028], [2.196, 3.803, 14.179], [3.761, 5.17, 13.596], [2.155, 0.268, 13.908], [0.679, 8.944, 14.662], [8.636, 8.44, 14.774], [2.118, 5.83, 18.786], [3.256, 7.095, 15.214], [7.762, 10.208, 17.05], [5.063, 4.556, 15.941], [5.146, 7.824, 16.651], [8.711, 3.217, 14.795], [9.308, 4.335, 16.235]]}, "structure_after_r2SCAN": {"cell_angstrom": [10.5, 10.5, 30.0], "elements": "Si Si Si Si O Si O O O O O O O O Si O Si O O O O Si Si O Si O Si Si O Si O Si O O Si O O Si Si O Si O O O Si O Si O O O O O O O O Si O O O Si O O O O O O Si O O O Si O O O O Hf Hf Hf O O Hf O Hf O Hf O O Hf O O Hf Hf O O Hf Hf O O Hf Hf O O O O Hf O O Hf O Hf O O Hf O O O O O O O Hf O O O O Hf Hf O O O O O Hf Hf O O O O O O O O Hf Hf Nb O O O O O O Nb O O Nb O Nb O O O Nb O O O O O O O Nb Nb O Nb", "tags": "1011010101001010100110011001000000101001000111001101111100101101010111101222222221111221111221211111112211122121212122121112112122111222121222221111111111111111111111111111", "positions_angstrom": [[4.818, 9.253, 12.064], [0.029, 0.477, 6.367], [3.029, 0.969, 12.773], [1.497, 1.005, 10.089], [0.359, 4.674, 5.728], [7.081, 2.76, 11.041], [9.82, 3.483, 7.75], [3.972, 9.265, 10.671], [0.684, 6.24, 7.937], [6.421, 9.331, 11.677], [0.181, 1.954, 5.715], [3.672, 9.9, 8.019], [0.328, 6.81, 10.518], [10.15, 7.222, 5.739], [4.554, 3.88, 9.67], [7.643, 7.976, 5.816], [10.411, 5.877, 9.267], [6.54, 6.491, 7.615], [8.519, 3.264, 5.447], [4.547, 7.888, 12.872], [2.136, 7.122, 12.473], [5.299, 6.483, 8.626], [2.772, 0.63, 7.418], [1.226, 4.702, 12.088], [7.066, 10.302, 10.528], [7.267, 3.893, 7.669], [9.726, 9.904, 8.888], [1.502, 3.783, 10.716], [4.418, 3.445, 8.118], [9.18, 8.419, 6.243], [9.658, 9.838, 5.567], [4.358, 3.107, 6.548], [4.987, 6.878, 5.536], [2.139, 1.494, 8.646], [6.98, 2.994, 14.012], [1.559, 10.446, 6.575], [0.783, 2.599, 14.606], [0.732, 6.16, 6.307], [6.57, 6.749, 6.026], [5.328, 8.003, 9.074], [3.713, 6.039, 6.199], [9.44, 8.628, 7.862], [3.912, 6.239, 7.803], [5.57, 2.92, 10.474], [4.672, 9.451, 9.228], [6.576, 1.437, 14.101], [8.556, 4.02, 8.624], [9.779, 0.637, 7.811], [4.42, 0.124, 12.845], [9.991, 6.75, 12.876], [2.232, 6.563, 5.806], [0.804, 2.32, 10.765], [5.265, 5.356, 9.773], [7.007, 4.905, 16.818], [8.213, 3.284, 10.008], [0.799, 6.366, 12.022], [7.074, 5.351, 5.376], [8.817, 5.601, 8.947], [7.255, 3.467, 12.484], [9.993, 3.36, 6.138], [0.591, 4.476, 9.635], [2.563, 0.706, 11.236], [3.708, 4.437, 5.851], [0.549, 10.195, 9.804], [3.584, 1.677, 6.459], [5.753, 3.804, 14.665], [7.146, 3.866, 6.044], [3.077, 3.843, 10.352], [5.94, 10.478, 9.347], [8.471, 9.814, 9.903], [3.363, 7.005, 13.564], [5.812, 2.971, 5.814], [3.743, 3.523, 20.107], [-0.014, 7.397, 24.183], [6.99, 7.397, 24.176], [3.489, 0.778, 22.705], [5.238, 3.443, 23.806], [6.989, 0.78, 22.707], [5.239, 4.913, 22.413], [8.741, 7.442, 22.22], [8.738, 3.442, 23.812], [5.477, 8.639, 17.989], [3.313, 10.307, 18.673], [1.744, 3.926, 18.722], [-0.026, 10.303, 18.795], [5.24, 7.441, 22.22], [8.74, 4.914, 22.422], [3.416, 5.106, 18.826], [-0.046, 8.859, 20.38], [3.371, 6.308, 20.526], [7.103, 10.278, 18.727], [6.989, 6.028, 22.703], [6.985, 4.59, 24.233], [0.012, 6.326, 20.578], [-0.011, 6.03, 22.708], [7.056, 5.13, 18.883], [8.826, 3.822, 18.32], [6.926, 8.833, 20.2], [-0.006, 5.005, 18.988], [1.776, 2.445, 20.112], [1.782, 1.141, 18.617], [1.625, 9.104, 18.597], [1.736, 2.194, 22.223], [1.738, 10.166, 22.422], [8.728, 2.399, 20.074], [-0.002, 1.046, 20.513], [6.836, 3.47, 19.961], [-0.013, 0.78, 22.709], [5.241, 2.19, 22.223], [5.27, 7.666, 20.096], [1.735, 7.445, 22.225], [3.398, 6.26, 16.96], [3.489, 6.029, 22.704], [5.302, 6.124, 18.852], [3.49, 7.395, 24.178], [0.139, 4.973, 16.86], [8.738, 10.165, 22.417], [3.49, 4.588, 24.231], [3.456, 1.024, 20.58], [5.24, 10.163, 22.416], [5.216, 2.166, 20.142], [7.028, 0.999, 20.546], [7.074, 6.31, 20.602], [-0.012, 2.148, 24.183], [4.748, 4.085, 17.541], [8.755, 7.737, 20.088], [1.739, 3.442, 23.809], [8.746, 6.288, 18.646], [6.987, 9.839, 24.233], [-0.014, 9.84, 24.234], [8.795, 9.075, 18.502], [-0.09, 3.54, 20.38], [1.69, 7.744, 20.095], [1.738, 8.693, 23.81], [3.489, 9.837, 24.232], [-0.011, 4.59, 24.236], [2.915, 3.965, 15.768], [6.989, 2.148, 24.182], [3.602, 8.815, 20.072], [3.488, 2.146, 24.178], [1.739, 4.915, 22.42], [8.738, 2.194, 22.226], [5.239, 8.691, 23.806], [8.738, 8.692, 23.806], [0.359, 0.546, 14.88], [8.734, 1.085, 18.623], [1.154, 5.582, 14.586], [5.608, 9.359, 15.082], [9.058, 0.654, 14.387], [8.819, 6.074, 15.309], [0.346, 7.652, 16.203], [9.712, 7.692, 14.51], [5.22, 0.817, 18.63], [7.356, 1.196, 11.253], [7.303, 10.383, 14.918], [5.495, 6.661, 15.682], [1.561, 6.304, 16.272], [3.4, 9.72, 16.751], [3.109, 2.591, 13.054], [0.264, 10.728, 16.636], [2.084, 3.823, 14.165], [3.744, 5.455, 13.884], [2.038, 0.397, 13.887], [0.21, 9.202, 14.178], [8.143, 8.645, 14.477], [1.55, 6.412, 18.514], [2.954, 7.688, 15.001], [7.316, 10.644, 16.66], [4.831, 4.934, 15.854], [4.602, 8.383, 16.258], [8.312, 3.309, 14.924], [8.745, 4.554, 16.27]]}, "run_times": ["melt and quench of 2 cells with the learned potential PET-MAD, 64 runs (172 atoms): 2,460 to 5,323 s each on 4 vCPUs (AMD EPYC, Intel Xeon).", "r²SCAN relaxation, 128 runs (172 atoms): 103 to 619 s each on 16 vCPUs (AMD EPYC, Intel Xeon).", "HSE06 single point, 4 runs (172 atoms): 422 to 573 s each on 16 vCPUs (AMD EPYC)."]}